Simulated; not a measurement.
{"formula": "Ag2HgGeTeSe3", "space_group": "Cm", "property": "band gap", "method": {"name": "HSE06, without phonons or spin–orbit coupling, but for the values that name the coupling", "program": "dft", "known_error": "In our tests on 80 compounds of Cu or Ag, HSE06 missed the measured gap by 0.35 eV on average, and was usually too narrow."}, "notes": ["The change that spin–orbit coupling makes to the gap is from HSE06 made self-consistent with it.", "The remaining notes are on the crystal's structure and ground state.", "r²SCAN+rVV10 puts Cu's and Ag's filled d levels too high, so such a compound's gap is typically 0.6 to 1.1 eV too narrow, and can close."], "caution": "Some of these results are doubtful; see the notes after them.", "values": {"band_gap_eV": 0.39, "gap_type": "direct", "valence_top_at": "Γ", "conduction_bottom_at": "Γ", "least_direct_gap_eV": 0.39, "band_gap_with_spin_orbit_eV": 0.33, "least_direct_gap_with_spin_orbit_eV": 0.33}, "structure": {"cell": {"a": 8.58, "b": 8.348, "c": 7.34, "beta": 124.38}, "sites": [["Ag", "4b", 0, 0.2219, 0], ["Hg", "2a", 0.4382, 0, 0.4843], ["Ge", "2a", 0.9499, 0, 0.4815], ["Te", "2a", 0.3164, 0, 0.7618], ["Se", "2a", 0.8292, 0, 0.7017], ["Se", "4b", 0.3602, 0.2722, 0.2441]], "relaxed_in": "r²SCAN+rVV10", "starting_structure": "a calculated one from the Open Quantum Materials Database"}, "ground_state": {"method": "r²SCAN+rVV10", "program": "dft", "energy_above_hull_meV_per_atom": 30, "band_gap_eV": 0.0, "band_gap_with_spin_orbit_eV": 0.0, "magnetic_order": "none"}, "notes_on_the_results": {"notes": ["In so narrow a gap the coupling may have inverted the bands, which this calculation doesn't check.", "The remaining notes are on the crystal's structure and ground state.", "The crystal's relaxation moved far from the starting structure."]}, "run_times": {"this_property": ["HSE06 single point with band energies, 6 runs (8 atoms): from 37 s (45 k-points, bands at 5 k-points) to 58 s (75 k-points, bands at 5 k-points) on 16 vCPUs, summing to 4.7 min.", "HSE06 single point, 2 runs (8 atoms): 59 s (45 k-points) and 1.7 min (75 k-points) on 16 vCPUs (AMD EPYC).", "HSE06+SOC single point with band energies, 3 runs (8 atoms, 45 k-points): from 2.0 min (bands at 1 k-point) to 6.0 min (bands at 5 k-points) on 32 vCPUs, summing to 11 min.", "Together these used 7.8 vCPU-hours."]}}